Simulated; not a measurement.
{"formula": "Cu2BeGeS4", "space_group": "I-42m", "property": "phonon spectrum", "method": {"name": "harmonic phonons by finite displacements in r²SCAN", "program": "The DFT code for the forces and phonopy 4.13 for the interpolation, with our own scripts for the force constants and sums", "known_error": "In our tests of r²SCAN on insulators without moments, the highest optical frequency at Γ, without any longitudinal shift, was typically 1.3% from the measured one (91 crystals) and the entropy at 298 K 1.2% (62), with nine in ten within about 6 and 4%, but one soft polar mode was 30% too low."}, "notes": ["The force constants are from frozen waves at 10 distinct wavevectors, on a superlattice that is at least 14 Å across.", "The LO–TO splitting is from Born charges and ε∞ found by perturbation theory with r²SCAN.", "The optical frequencies at Γ are without the shift of the longitudinal modes.", "The sums over the modes are given whether or not the crystal survives to each temperature, and leave out anharmonicity and thermal expansion.", "An instability between the calculated wavevectors could be missed, as could a weak one to a uniform strain.", "The Debye temperature is that of a Debye spectrum with the same mean frequency, and can lie far from the usual one, which rests on the sound waves.", "The dispersion's lines are in the reciprocal axes of the conventional cell, and run from Γ up to the wave that doubles the primitive cell. A point with * is interpolated, which is least sure for the lowest branches, and can make a real mode imaginary. At ζ = 0 the longitudinal modes have their shift for that direction.", "Wavevectors q are in the reciprocal axes of the conventional cell.", "The remaining notes are on the crystal's structure and ground state.", "r²SCAN puts Cu's and Ag's filled d levels too high, so such a compound's gap is typically 0.6 to 1.1 eV too narrow, and can close."], "values": {"has_imaginary_modes": false, "highest_frequency_cm-1": 562, "optical_frequencies_at_gamma_cm-1": [105, 105, 105, 118, 118, 167, 219, 249, 249, 279, 279, 308, 318, 345, 351, 354, 354, 364, 459, 459, 546], "highest_longitudinal_frequency_at_gamma_cm-1": 561, "frequencies_at_zone_boundary_cm-1": {"q = (1/2, 1/2, 0)": [68, 75, 84, 88, 94, 113, 115, 119, 167, 223, 246, 251, 264, 267, 316, 338, 342, 347, 356, 357, 377, 464, 472, 546], "q = (0, 0, 1)": [75, 75, 88, 98, 98, 112, 112, 137, 140, 206, 257, 257, 270, 270, 320, 320, 340, 346, 355, 355, 361, 466, 466, 562], "q = (1/2, 0, 1/2)": [82, 83, 86, 94, 109, 113, 146, 148, 160, 215, 246, 247, 296, 300, 308, 317, 319, 319, 352, 366, 378, 474, 488, 511]}, "dispersion_cm-1": {"(ζ, 0, 0)": {"ζ = 0": [0, 0, 0, 105, 105, 105, 118, 118, 167, 219, 249, 257, 279, 279, 308, 318, 345, 351, 354, 364, 368, 459, 496, 546], "ζ = 1/4*": [52, 56, 81, 101, 105, 114, 122, 125, 163, 216, 249, 250, 286, 287, 305, 317, 333, 342, 351, 366, 374, 467, 495, 529], "ζ = 1/2": [77, 81, 90, 93, 108, 113, 146, 153, 158, 215, 246, 248, 293, 306, 307, 314, 317, 322, 351, 366, 378, 473, 490, 510], "ζ = 3/4*": [74, 79, 87, 103, 104, 113, 127, 146, 150, 209, 252, 260, 279, 285, 316, 317, 321, 337, 354, 362, 368, 468, 476, 540], "ζ = 1": [75, 75, 88, 98, 98, 112, 112, 137, 140, 206, 257, 257, 270, 270, 320, 320, 340, 346, 355, 355, 361, 466, 466, 562]}, "(ζ, ζ, 0)": {"ζ = 0": [0, 0, 0, 105, 105, 105, 118, 118, 167, 219, 249, 257, 279, 279, 308, 318, 345, 351, 354, 364, 368, 459, 496, 546], "ζ = 1/8*": [29, 43, 66, 102, 106, 113, 116, 121, 165, 217, 250, 253, 276, 289, 306, 318, 338, 347, 355, 358, 377, 460, 496, 539], "ζ = 1/4": [54, 79, 95, 100, 103, 104, 111, 143, 164, 217, 242, 250, 271, 295, 313, 321, 329, 342, 355, 357, 382, 463, 489, 532], "ζ = 3/8*": [70, 80, 88, 93, 105, 112, 114, 122, 167, 221, 244, 250, 268, 275, 316, 332, 339, 341, 356, 359, 379, 469, 473, 539], "ζ = 1/2": [68, 75, 84, 88, 94, 113, 115, 119, 167, 223, 246, 251, 264, 267, 316, 338, 342, 347, 356, 357, 377, 464, 472, 546]}, "(0, 0, ζ)": {"ζ = 0": [0, 0, 0, 105, 105, 105, 118, 118, 167, 221, 249, 249, 279, 279, 308, 318, 345, 351, 354, 354, 372, 459, 459, 561], "ζ = 1/4*": [29, 29, 44, 102, 105, 105, 117, 117, 165, 219, 250, 250, 278, 278, 310, 320, 341, 350, 354, 354, 371, 460, 460, 561], "ζ = 1/2": [53, 53, 84, 97, 103, 103, 115, 115, 160, 215, 253, 253, 275, 275, 314, 325, 335, 349, 355, 355, 368, 463, 463, 562], "ζ = 3/4*": [69, 69, 91, 100, 100, 113, 113, 117, 151, 209, 256, 256, 272, 272, 318, 323, 337, 347, 355, 355, 364, 465, 465, 562], "ζ = 1": [75, 75, 88, 98, 98, 112, 112, 137, 140, 206, 257, 257, 270, 270, 320, 320, 340, 346, 355, 355, 361, 466, 466, 562]}}, "density_of_states": {"bin_width_cm-1": 40, "percent_of_modes": [0, 7, 20, 7, 3, 4, 12, 11, 15, 8, 0, 6, 3, 4, 0]}, "mean_frequency_cm-1": 255, "mean_frequency_by_element_cm-1": {"Cu": 127, "Be": 449, "Ge": 201, "S": 283}, "debye_temperature_of_the_mean_frequency_K": 489, "widest_gap_cm-1": 77, "branch_groups": [{"branches": 9, "range_cm-1": [0, 168], "kinetic_energy_percent": {"Cu": 56, "Ge": 22, "S": 21}}, {"branches": 1, "range_cm-1": [206, 223], "kinetic_energy_percent": {"S": 63, "Cu": 24, "Be": 11}}, {"branches": 11, "range_cm-1": [241, 382], "kinetic_energy_percent": {"S": 82}}, {"branches": 2, "range_cm-1": [459, 496], "kinetic_energy_percent": {"Be": 85, "S": 14}}, {"branches": 1, "range_cm-1": [510, 562], "kinetic_energy_percent": {"Be": 82, "S": 16}}], "zero_point_energy_meV_per_atom": 47.4, "vibrational_free_energy_meV_per_atom": {"50 K": 47, "100 K": 44, "200 K": 31, "298 K": 9, "600 K": -100, "1000 K": -303}, "vibrational_entropy_J_per_K_mol_atoms": {"50 K": 2.3, "100 K": 7.6, "200 K": 17.9, "298 K": 26.0, "600 K": 42.1, "1000 K": 54.5}, "isochoric_heat_capacity_J_per_K_mol_atoms": {"50 K": 4.9, "100 K": 11.0, "200 K": 18.5, "298 K": 21.5, "600 K": 24.0, "1000 K": 24.6}, "isochoric_specific_heat_at_298_K_J_per_g_K": 0.511, "mean_on_site_force_constant_N_per_m": {"Cu": 77, "Be": 113, "Ge": 228, "S": 169}, "rms_displacement_along_one_axis_at_298_K_Å": {"Cu": 0.111, "Be": 0.097, "Ge": 0.08, "S": 0.085}, "rms_displacement_along_one_axis_at_0_K_Å": {"Cu": 0.051, "Be": 0.07, "Ge": 0.04, "S": 0.048}, "rms_displacement_by_axis_at_298_K_Å": {"Cu": {"c": 0.104, "perpendicular to c": 0.114}, "Be": {"c": 0.098, "perpendicular to c": 0.097}, "Ge": {"c": 0.081, "perpendicular to c": 0.08}, "S": {"c": 0.084, "perpendicular to c": 0.085}}}, "structure": {"cell": {"a": 5.072, "c": 10.663}, "sites": [["Cu", "4d", 0, 0.5, 0.25], ["Be", "2a", 0, 0, 0], ["Ge", "2b", 0, 0, 0.5], ["S", "8i", 0.2398, 0.2398, 0.1198]], "relaxed_in": "r²SCAN", "starting_structure": "a calculated one, made by putting other elements into a structure from the Materials Project or the Crystallography Open Database and relaxing it with the learned potential PET-OMat"}, "ground_state": {"method": "r²SCAN", "program": "dft", "energy_above_hull_meV_per_atom": 26, "magnetic_order": "none"}, "notes_on_the_results": {"notes": ["The zone's boundary is listed only where a wave doubles the cell. The softest mode there has 80% of its kinetic energy on Cu and 20% on S, and moves the atoms mostly perpendicular to c. Cu moves furthest."]}, "run_times": {"this_property": ["r²SCAN single point (8 atoms, 512 k-points): 28 s on 4 vCPUs (Intel Xeon).", "r²SCAN single point, 77 runs: from 16 s (8 atoms, 512 k-points) to 2.1 min (32 atoms, 128 k-points) on 16 vCPUs, summing to 81 min.", "r²SCAN DFPT permittivity and Born charges with their ground state (8 atoms, 288 k-points, further k-points of its own for the field's response): 19 s on 16 vCPUs (AMD EPYC).", "phonopy, phonon spectrum and thermal properties from given force constants (8 atoms): 3 s on 4 vCPUs (Intel Xeon).", "phonopy, phonon density of states from given force constants (8 atoms): 2 s on 4 vCPUs (Intel Xeon).", "phonopy, phonon dispersion from given force constants (8 atoms): 2 s on 4 vCPUs (Intel Xeon).", "Together these used 22 vCPU-hours."]}}